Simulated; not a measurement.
{"formula": "CuPd2F6", "space_group": "C2/c", "property": "relaxed structure and formation energy", "method": {"name": "r²SCAN+U+rVV10 (U = 3 eV on Cu)", "program": "dft", "known_error": "On oxides, oxysalts and halides of mono- and divalent Cu in our tests, each left out of the fit of its elements' energies, it missed measured formation enthalpies by 0.02 eV per atom on average. Its competing phases and elements may have used any of our builds. Put on one zero, their energies agreed within 0.13 meV per atom in nine of ten, but about one magnetic run in fifty ended in another state."}, "notes": ["A learned potential took the relaxation's first steps, and DFT finished it. No distortion of lower symmetry was looked for, except any that an order of spins or orbitals brings, so the crystal may be unstable against one.", "The hull is built from a list of measured and predicted phases of these elements, in the same method. Most of those were relaxed by a learned potential and then loosely by DFT, which in a few left the potential's cell as it was.", "The energies of the metals with a U, and of O₂, F₂ and Cl₂, each have a shift that is fitted to measured formation enthalpies.", "A label such as F1 counts that element's sites, in the structure's order.", "The formation energy is relative to Cu's fitted energy, fcc Pd (ferromagnetic in r²SCAN+rVV10, unlike the real metal; the moments lower that metal by about 10 meV per Pd atom) and F₂'s fitted energy.", "Our list of phases has no other structure of this formula, so none was compared.", "In our tests on five chlorides and bromides, the gap in r²SCAN with a U was up to 1.5 eV too narrow. We have tested no fluoride, whose gap may be several eV too narrow.", "r²SCAN+U+rVV10 can choose the wrong magnetic order, or give one to a crystal that really has none.", "Where Cu is beyond divalent, the gap and the moments can be false: r²SCAN with a U gave both to LaCuO₃, whose films are paramagnetic metals (Wang et al., arXiv:2504.07369, 2025)."], "caution": "Some of these results are doubtful; see the notes after them.", "values": {"formation_energy_eV_per_atom": -1.394, "energy_above_hull_meV_per_atom": 173, "band_gap_eV": 0.97, "gap_is_direct": false, "least_direct_gap_eV": 1.08, "density_g_per_cm3": 5.4, "volume_Å3_per_atom": 13.35, "magnetic_order": "antiferromagnetic", "kind_of_order_is_decided_in_this_method": false, "net_moment_μB_per_formula_unit": 0.0, "dimensions_of_bonding": 1, "is_polar": false, "nearest_neighbours_Å": {"Cu–F": 1.9, "Pd–F": 1.98}, "neighbours": {"Cu": "4 F at 1.90 Å, 2 Pd at 2.84 Å and 2 Cu at 2.93 Å [CuF₄ square]", "Pd": "6 F (4 at 1.98 to 2.01 and 2 at 2.80 to 2.83 Å) and 1 Cu at 2.84 Å [PdF₄ square, angles 86 to 95°; 2 more F at 2.96 to 2.97 Å]", "F1": "2 Pd at 1.98 and 1.99 Å (110° apart)", "F2": "1 Cu at 1.90 Å and 2 Pd at 2.01 and 2.80 Å", "F3": "1 Cu at 1.90 Å and 2 Pd at 2.00 and 2.83 Å"}, "shortest_distances_of_other_pairs_Å": {"Pd–Pd": 3.26}, "lowest_mixture_of_other_formulas": [{"formula": "PdF2", "space_group": "Pa-3", "share_of_atoms": 0.667, "formation_energy_eV_per_atom": -1.409, "structure_is_from": "the Materials Project"}, {"formula": "CuF2", "space_group": "P2_1/c", "share_of_atoms": 0.333, "formation_energy_eV_per_atom": -1.88, "structure_is_from": "the Materials Project"}], "energy_above_that_mixture_meV_per_atom": 173}, "structure": {"cell": {"a": 10.283, "b": 8.503, "c": 5.849, "beta": 109.96}, "sites": [["Cu", "4e", 0, -0.0067, 0.25], ["Pd", "8f", 0.2349, 0.4147, 0.7541], ["F", "8f", 0.1176, 0.4965, 0.9373], ["F", "8f", 0.1244, 0.1621, 0.9341], ["F", "8f", 0.1307, 0.1518, 0.4067]], "relaxed_in": "r²SCAN+U+rVV10 (U = 3 eV on Cu)", "before_relaxation": {"source": "a calculated one from the Alexandria database", "space_group": "C2/c", "cell": {"a": 11.163, "b": 9.13, "c": 5.988, "beta": 113.6}, "sites": [["Cu", "4e", 0, 0.0002, 0.25], ["Pd", "8f", 0.2367, 0.4205, 0.7947], ["F", "8f", 0.1239, 0.499, 0.9613], ["F", "8f", 0.1339, 0.1502, 0.8768], ["F", "8f", 0.135, 0.1491, 0.3405]]}}, "notes_on_the_results": {"notes": ["The lowest orders that were compared lie within 1 meV per magnetic atom of each other, so in this method the crystal would order only below about 10 K, if at all, unless other pairs of spins couple more strongly.", "The crystal's relaxation moved far from the starting structure.", "Through its 4 F, Cu shares edges with 2 Pd, and corners with 4 Pd. Through its 6 F, Pd shares edges with 1 Cu and 3 Pd, and corners with 2 Cu.", "The strongest bonds, judged by their lengths, form chains, and the shortest contact between those is F–F at 2.65 Å.", "The PdF₂ in the mixture lies 18 meV per atom below its usual form, which is in space group P4_2/mnm (COD 2310524).", "The magnetic order is undecided, since the lowest states are too close to rank with confidence.", "The gap depends on the order: in r²SCAN+U+rVV10 and on the same k-points, another state, with a net moment of 1.0 μB per formula unit, has a gap that is 0.13 eV narrower.", "Occupations of the d shells' natural orbitals, out of 1 for each spin, with U = 3 eV on Cu: Cu, majority 1.00 × 2, 0.99 × 2, 0.98 and minority 1.00 × 2, 0.99, 0.98, 0.31.", "The electrons with a U may settle in several states, and this is the lowest that a search found in this cell.", "The band gap is indirect, from the zone-boundary point k = (1, 0, 0) to a point near k = (0.48, 0, −0.37). The least direct gap lies at a point near k = (0.37, 0, −0.23). Here k is in the reciprocal axes of the conventional cell."]}, "run_times": {"relaxation_and_ground_state": ["The learned potential PET-MAD, first guess at the structure, which DFT may not use (18 atoms): 18 s on 4 vCPUs (AMD EPYC).", "r²SCAN+U+rVV10 single point, 5 runs (18 atoms): from 13 s (75 k-points, light settings) to 26 s (36 k-points, spin-polarised) on 4 vCPUs (AMD EPYC), summing to 1.8 min.", "r²SCAN+U+rVV10 single point, 21 runs (spin-polarised): from 10 s (18 atoms, 108 k-points, light settings) to 51 s (36 atoms, 72 k-points, light settings) on 16 vCPUs (AMD EPYC), summing to 8.0 min.", "r²SCAN+U+rVV10 search for the lowest filling of the orbitals, 2 runs (18 atoms, 12 k-points, spin-polarised, light settings): 33 to 63 s each on 4 vCPUs (AMD EPYC).", "r²SCAN+U+rVV10 relaxation, 4 runs (18 atoms, spin-polarised): from 14 s (75 k-points, 2 steps) to 44 s (175 k-points, 2 steps) on 16 vCPUs (AMD EPYC), summing to 2.0 min.", "r²SCAN+U+rVV10 single point with band energies, 2 runs (18 atoms, 175 k-points, spin-polarised): 42 s (bands at 38 k-points) and 72 s (bands at 174 k-points) on 16 vCPUs (AMD EPYC).", "Together these used 3.4 vCPU-hours."]}}